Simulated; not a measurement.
{"formula": "MgTiNi2Bi2", "space_group": "I-42d", "property": "spin–orbit splittings at the band edges", "method": {"name": "r²SCAN with spin–orbit coupling", "program": "dft", "known_error": "In our tests on 11 semiconductors with no atom heavier than tellurium, r²SCAN's split-off energies were typically 5% under the measured ones (in Carrier and Wei, arXiv:cond-mat/0403409), while its gaps are usually too narrow, and its spin splittings have had only one test against measurement (Sakano et al., arXiv:1205.3005)."}, "notes": ["The bands, and so the gap, were made self-consistent with spin–orbit coupling, with no atom moved.", "Coordinates of k are in the reciprocal axes of the conventional cell.", "The remaining notes are on the crystal's structure and ground state.", "Without spin–orbit coupling, the gap in r²SCAN of a compound of Pb, Bi or Po can be far wider than the real one, as it is in PbTe and Bi₂Te₃."], "structure": {"cell": {"a": 6.1, "c": 12.234}, "sites": [["Mg", "4a", 0, 0, 0], ["Ti", "4b", 0, 0, 0.5], ["Ni", "8d", 0.272, 0.25, 0.125], ["Bi", "8c", 0, 0, 0.2455]], "relaxed_in": "r²SCAN", "starting_structure": "a calculated one from the Open Quantum Materials Database"}, "values": {"r²SCAN_gap_without_the_coupling_eV": 0.37, "r²SCAN_gap_with_the_coupling_eV": 0.37, "valence_top_at": "near k = (0.02, 0.01, 0.01)", "conduction_bottom_at": "near k = (0.08, 0, 1)", "valence_split_off_energy_eV": 0.18, "valence_spin_splitting_meV": 9, "valence_spin_splitting_coefficient_α_eV_Å": 0.19, "conduction_spin_splitting_meV": 25}, "ground_state": {"method": "r²SCAN", "program": "dft", "energy_above_hull_meV_per_atom": 0, "magnetic_order": "none"}, "notes_on_the_results": {"notes": ["Without the coupling, the valence edge at Γ has three levels within 129 meV. With it, the second pair of levels there lies 113 meV lower than the first, and the third 258 meV lower. That fits one threefold level which the crystal field has split, with a split-off energy of 178 meV, though the levels' orbitals weren't examined.", "Without the coupling, the conduction edge isn't a threefold level that lies clear of the other bands, so it gets no split-off energy.", "Spins at the valence edge: the band's two branches lie 9.2 meV apart. The edge lies 0.025 Å⁻¹ from Γ, where time reversal makes them meet, and 2.1 meV higher than the band there. Near Γ they part by 2αk, with a linear coefficient α of 0.19 eV Å across [0 0 1] and next to nothing along it. The spins turn the opposite way to k as k goes round the point, in Dresselhaus's pattern. Their component along any one axis makes up at most 50% of their squared length, with each direction of k weighted by its splitting squared. Rashba's pattern makes up 0% of the spins' squared length, with the same weights.", "Spins at the conduction edge: the band's two branches lie 25 meV apart. The edge lies 0.086 Å⁻¹ from the zone-boundary point k = (0, 0, 1), where time reversal makes them meet, and 20 meV lower than the band there. At that point the level is fourfold, or nearly, so no one linear coefficient describes it. In the directions that were tried, a step of 0.004 Å⁻¹ parts the two levels nearest the gap as an α of up to 0.18 eV Å would, which doesn't count."]}, "run_times": {"this_property": ["r²SCAN+SOC single point with band energies (12 atoms, 75 k-points, with a search for the band edges over many further k-points): 47 s on 16 vCPUs (AMD EPYC)."]}}